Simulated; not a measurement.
{"formula": "La5MgRe3O16", "space_group": "P-1", "property": "surface energy and band edges", "of": {"face": "(1 0 0)", "terminations": ["half a plane of O, with O at 0.19 Å beneath it as cut", "half a plane of O, with 3 O at 0.41 Å, ReO at 1.25 Å and La at 1.44 Å beneath it as cut"]}, "method": {"name": "r²SCAN on a slab", "program": "dft"}, "notes": ["The cut leaves half of one plane on each side, and a face that ends in a whole plane can have very different values.", "The slab's two sides differ, so its energy and stress are their means, and any pair of numbers is in the order of the terminations.", "The slab is bare and stoichiometric. A learned potential (PET-OMat) chose its cut.", "The values leave out spin–orbit coupling.", "The remaining notes are on the crystal's structure and ground state.", "The magnetic orders were compared without spin–orbit coupling, which is strong on Re, and can change which is lowest.", "r²SCAN can choose the wrong magnetic order, or give one to a crystal that really has none."], "caution": "Some of these results are doubtful; see the notes after them.", "structure": {"cell": {"a": 5.637, "b": 5.638, "c": 10.17, "alpha": 93.47, "beta": 93.28, "gamma": 90.87}, "sites": [["La", "1a", 0, 0, 0], ["La", "2i", 0.0325, 0.5066, 0.7036], ["La", "2i", 0.4857, 0.9738, 0.3036], ["Mg", "1h", 0.5, 0.5, 0.5], ["Re", "1b", 0, 0, 0.5], ["Re", "2i", 0.4447, 0.4439, 0.105], ["O", "2i", 0.0726, 0.0742, 0.6847], ["O", "2i", 0.1917, 0.28, 0.4639], ["O", "2i", 0.2249, 0.2207, 0.1749], ["O", "2i", 0.2289, 0.6956, 0.1341], ["O", "2i", 0.2961, 0.8002, 0.499], ["O", "2i", 0.2975, 0.7647, 0.8655], ["O", "2i", 0.3099, 0.3051, 0.935], ["O", "2i", 0.4581, 0.4577, 0.6987]], "relaxed_in": "r²SCAN", "starting_structure": "a measured one from the Crystallography Open Database", "slab": {"atoms": 150, "thickness_A": 16.9, "surface_cell": {"a": 11.28, "b": 11.33, "gamma": 63.7}}}, "values": {"mean_surface_energy_J_per_m2": null, "ionisation_energy_eV": null, "electron_affinity_eV": null}, "ground_state": {"method": "r²SCAN", "program": "dft", "energy_above_hull_meV_per_atom": 9, "magnetic_order": "antiferromagnetic"}, "notes_on_the_results": {"notes": ["Those differ slightly, which adds to the error of any difference between the runs, and can by itself fail a check.", "As cut, the slab has an electric field inside, from a polar cut or from charge that passes between its sides, and it wasn't relaxed. Another termination of this face needn't have one. Such a field tilts a slab's levels, and makes its energy depend on its thickness. So its figures are unreliable, and none is given as a value.", "The cut breaks 22.7 La–O (2.42 to 3.16 Å), 3.5 Re–O (1.95 to 2.03 Å) and 1.7 Mg–O (2.12 Å) bonds per nm², besides 1.7 La–O (3.24 Å) contacts, for the two new faces together.", "The remaining notes are on the crystal's structure and ground state.", "Without a U, the gap in r²SCAN of a compound with moments on an open d shell can be several times too narrow."], "on_the_method": {"known_error": "None applies, since it gives no value."}}, "run_times": {"this_property": ["The learned potential PET-OMat, first guess at the structure, which DFT may not use (50 atoms): 9 s on 4 vCPUs (AMD EPYC).", "The learned potential PET-OMat, screening and relaxations of candidate slabs, 6 runs: from 11 s (at most 96 atoms) to 36 min (at most 200 atoms, 13 faces) on 16 vCPUs, summing to 60 min.", "r²SCAN relaxation in a fixed cell, 5 runs (spin-polarised, cell with vacuum): from 7.4 min (100 atoms, 4 k-points, 16 steps) to 19 min (100 atoms, 16 k-points, 6 steps) on 16 vCPUs, summing to 66 min.", "r²SCAN relaxation in a fixed cell, 2 runs (spin-polarised, cell with vacuum): 16 min (300 atoms, 3 k-points, 9 steps) and 68 min (150 atoms, 16 k-points, 19 steps) on 32 vCPUs (Intel Xeon).", "r²SCAN single point, 15 runs (spin-polarised): from 72 s (50 atoms, 54 k-points) to 38 min (150 atoms, 16 k-points, cell with vacuum) on 16 vCPUs, summing to 3.0 h.", "r²SCAN single point, 5 runs (spin-polarised, cell with vacuum): from 19 min (300 atoms, 8 k-points) to 74 min (150 atoms, 49 k-points) on 32 vCPUs (Intel Xeon), summing to 3.3 h.", "r²SCAN single point with band energies, 2 runs (spin-polarised, cell with vacuum): 26 min (300 atoms, 8 k-points, bands at 11 k-points) and 27 min (150 atoms, 25 k-points, bands at 14 k-points) on 32 vCPUs (Intel Xeon).", "r²SCAN single point with band energies, 3 runs (spin-polarised): from 34 s (50 atoms, 12 k-points, bands at 1 k-point) to 15 min (150 atoms, 16 k-points, bands at 20 k-points, cell with vacuum) on 16 vCPUs (Intel Xeon), summing to 18 min.", "r²SCAN single point, with its SCF unconverged (150 atoms, 49 k-points, spin-polarised, cell with vacuum): 6.8 h on 32 vCPUs (Intel Xeon).", "r²SCAN single point, out of memory (150 atoms, 49 k-points, spin-polarised, cell with vacuum): 6 s on 32 vCPUs (Intel Xeon).", "r²SCAN single point (150 atoms, 49 k-points, spin-polarised, cell with vacuum): 5.6 h on 32 vCPUs (Intel Xeon).", "HSE06 single point with band energies (50 atoms, 12 k-points, bands at 1 k-point, spin-polarised): 4.2 min on 32 vCPUs (Intel Xeon).", "HSE06 single point (100 atoms, 4 k-points, spin-polarised, cell with vacuum): 30 min on 16 vCPUs (Intel Xeon).", "HSE06 single point (100 atoms, 6 k-points, spin-polarised, cell with vacuum): 21 min on 32 vCPUs (Intel Xeon).", "Together these used 682 vCPU-hours.", "These runs were for 6 cuts of its faces together."]}}